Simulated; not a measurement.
{"title": "Diffusion of O through θ-TaN, as an interstitial", "series": ["Light impurities in θ-TaN, between the sites", "O in conducting nitrides, between the sites"], "method": "Plane-wave PAW DFT in VASP 6.6.1, in a neutral periodic cell of the ideal crystal, of fixed size, with no spin–orbit coupling. The supercells have no spin, though PBEsol tested the guest's main structures for a moment. The learned potentials PET-OMat-S 1.0 and PET-MAD-S 1.6 proposed structures and shaped the optimiser's steps, and give none of the values. r²SCAN relaxed them with quicker settings: a coarse 2×2×2 k-mesh, a smearing of 0.2 eV, a cutoff of 400 eV, and softer PAW datasets, some with fewer semicore shells. Those also gave the guest's force constants, by central differences with the host held still. Its final energies are single points at 500 eV, with the recommended or harder datasets, on a 5×5×5 mesh in the coarse mesh's density (Harris's energy), extrapolated from a smearing of 0.1 eV to none. For those each structure was given any symmetry that it had within 0.1 Å, and stretched to those datasets' lattice, which was relaxed at 800 eV. r²SCAN+rVV10, PBEsol and RPBE gave single points at those structures on the coarse mesh, stretched to each one's own lattice (for r²SCAN+rVV10 only to first order, by the pressure), and take r²SCAN's correction for the mesh and its force constants. Each relaxed its own gases and elements.", "search": "Between them the potentials found 17 forms and tried 109 paths. r²SCAN's runs on those that could matter numbered 33 for single points, 1 for relaxations and 4 for searches for saddles. Each new saddle that converged was followed down to its ends. Twenty random cases were searched again, harder and from another seed but with the same potentials. They gave no path that was over 0.02 eV (1%) lower. The guest may push out a host atom that stays near, but the crystal has no other defect. In a real film, grain boundaries are often much faster than the lattice.", "definitions": "A migration barrier is the highest saddle of the lowest path found on which the guest can travel without end in those directions, over its lowest form. Directions are on the conventional cell's three axes. The diffusivity is a lone interstitial's, from harmonic transition-state theory for each hop found, summed over the crystal's network of them. It counts only the guest's own vibrations, and leaves out the host's, tunnelling, recrossing, expansion, melting and changes of phase. The theory fails where a barrier is under a few kT, and an error of 0.1 eV is 0.75 decades at 400 °C. The activation energy and D₀ are those of the tangent to ln D against 1/kT. The permeability is the interstitials' steady flux times a film's thickness, with 1 bar of each named gas on one side and no guest on the other. It assumes a dilute solution, surfaces in equilibrium with the gases, and that no compound of the guest forms, so under a reactive gas it's only a coefficient, to be scaled down to the guest's real activity. A relaxation volume is the defect's swelling of the crystal at a fixed shape: the rise in the cell's pressure times its volume, over the bulk modulus for an even scaling of the perfect crystal. A free crystal's can differ much where the crystal is anisotropic or its atoms shift under pressure, and a small one even in sign. The strain energy is roughly what the even swelling would release, and hasn't been taken off.", "known_errors": "The main method was set against measurements of B, C, N or O in compounds: 1 of its activation energies was off by 8% (0.17 eV too high). That had too few cases for a verdict. Any other quantity here is unchecked. In tests, a still finer mesh moved barriers by up to 0.04 eV (3%) in eight cases, harder datasets at 600 eV by up to 0.01 eV (1%) in six, and a self-consistent density by as much in five. The fine mesh's own correction can be 0.2 eV (about 10%), so the path that the coarse one chose may not be quite the lowest. The cell's size wasn't tested. Relaxation volumes come from the coarse mesh, and were up to 12% off for five interstitials, and probably about 20% for copper's vacancy, though one doubtful test gave 50%. A hop that seemed to lie well under the highest had only one single point, which can miss its top.", "doubts": ["Some of these results are doubtful; see the notes after them."], "host": {"name": "θ-TaN", "structure": "WC type", "space_group": "P-6m2 (187)", "r²SCAN lattice constants, Å": [2.94, 2.94, 2.888], "r²SCAN bulk modulus, under a uniform stretch with no relaxation, GPa": 361, "supercell": "128 sites, about 12 Å or more from their images", "formation energy, eV per atom": {"r²SCAN": -1.31, "r²SCAN+rVV10": -1.39, "PBEsol": -1.33, "RPBE": -0.95}, "r²SCAN mean Bader charges, e": {"Ta": 1.62, "N": -1.62}}, "traps": "In r²SCAN, the N vacancy binds this guest by 5.93 eV. In r²SCAN, the Ta vacancy binds this guest by 1.08 eV. With vacancies in equilibrium, r²SCAN has at most about 10^-7 of the guests as interstitials at 400 °C. So a measured diffusivity would be that much lower, unless the guest moves faster with vacancies, which wasn't calculated. Such traps lower the effective diffusivity, but not the steady permeation by interstitials.", "values": {"migration barrier along [0 0 1], eV": {"static": {"r²SCAN": 4.23, "r²SCAN+rVV10": 4.18, "PBEsol": 3.55, "RPBE": 3.73}, "with zero-point energies": {"r²SCAN": 4.18, "r²SCAN+rVV10": 4.14, "PBEsol": 3.51, "RPBE": 3.68}}, "migration barrier in all three dimensions, eV": {"static": {"r²SCAN": 5.04, "r²SCAN+rVV10": 5.03, "PBEsol": 4.44, "RPBE": 4.53}, "with zero-point energies": {"r²SCAN": 4.98, "r²SCAN+rVV10": 4.97, "PBEsol": 4.38, "RPBE": 4.47}}, "agreement": "r²SCAN, r²SCAN+rVV10, PBEsol and RPBE put the lowest static barrier from 3.55 to 4.23 eV, a spread of 16% of r²SCAN's value.", "diffusivity in the fastest direction": {"direction, in r²SCAN at 400 °C": "along [0 0 1]", "log₁₀ D, with D in m²/s": {"100 °C": {"r²SCAN": -62.8, "r²SCAN+rVV10": -62.1, "PBEsol": -53.6, "RPBE": -56.0}, "400 °C": {"r²SCAN": -37.4, "r²SCAN+rVV10": -37.1, "PBEsol": -32.4, "RPBE": -33.7}, "800 °C": {"r²SCAN": -25.7, "r²SCAN+rVV10": -25.4, "PBEsol": -22.5, "RPBE": -23.3}}, "activation energy at 400 °C, eV": {"r²SCAN": 4.21, "r²SCAN+rVV10": 4.17, "PBEsol": 3.54, "RPBE": 3.71}, "log₁₀ D₀ at 400 °C, with D₀ in m²/s": {"r²SCAN": -5.9, "r²SCAN+rVV10": -5.9, "PBEsol": -5.9, "RPBE": -5.9}}, "diffusivity in the slowest direction": {"direction, in r²SCAN at 400 °C": "within the (0 0 1) plane", "log₁₀ D, with D in m²/s": {"100 °C": {"r²SCAN": -73.3, "r²SCAN+rVV10": -73.1, "PBEsol": -65.2, "RPBE": -66.4}, "400 °C": {"r²SCAN": -43.1, "r²SCAN+rVV10": -43.0, "PBEsol": -38.7, "RPBE": -39.3}, "800 °C": {"r²SCAN": -29.1, "r²SCAN+rVV10": -29.1, "PBEsol": -26.3, "RPBE": -26.7}}, "activation energy at 400 °C, eV": {"r²SCAN": 5.02, "r²SCAN+rVV10": 5.01, "PBEsol": 4.42, "RPBE": 4.51}, "log₁₀ D₀ at 400 °C, with D₀ in m²/s": {"r²SCAN": -5.6, "r²SCAN+rVV10": -5.6, "PBEsol": -5.6, "RPBE": -5.6}}, "log₁₀ of the permeability in the fastest direction, in atoms m⁻¹ s⁻¹": {"under O₂": {"100 °C": {"r²SCAN": -41.4, "r²SCAN+rVV10": -39.9, "PBEsol": -35.2, "RPBE": -41.1}, "400 °C": {"r²SCAN": -15.1, "r²SCAN+rVV10": -14.2, "PBEsol": -11.7, "RPBE": -14.9}, "800 °C": {"r²SCAN": -2.8, "r²SCAN+rVV10": -2.3, "PBEsol": -0.7, "RPBE": -2.8}}, "under H₂O and H₂": {"100 °C": {"r²SCAN": -69.7, "r²SCAN+rVV10": -68.1, "PBEsol": -65.6, "RPBE": -67.9}, "400 °C": {"r²SCAN": -29.6, "r²SCAN+rVV10": -28.8, "PBEsol": -27.3, "RPBE": -28.6}, "800 °C": {"r²SCAN": -10.9, "r²SCAN+rVV10": -10.4, "PBEsol": -9.5, "RPBE": -10.3}}}}, "the lowest form, in r²SCAN": {"form": "The guest lies 1.7 Å from the nearest site, which is one of Ta.", "guest's nearest atoms' distances, Å": {"Ta": [1.86, 1.86, 1.86], "N": [2.36, 2.36, 2.36, 2.36, 2.36, 2.36]}, "guest's Bader charge, e": -1.15, "guest's Bader volume, Å³": 7.2, "quanta of the guest's vibrations, meV": [50, 114, 114], "relaxation volume, Å³": 10.1, "strain energy of the fixed cell, eV": 0.08, "atoms around the guest (x y z from it, Å)": "Ta -1.61 -0.93 0.00; Ta 0.00 1.86 0.00; Ta 1.61 -0.93 0.00; N 1.56 0.90 -1.52; N 1.56 0.90 1.52; N 0.00 -1.80 -1.52; N 0.00 -1.80 1.52; N -1.56 0.90 -1.52; N -1.56 0.90 1.52; Ta -1.47 -0.85 -2.89; Ta -1.47 -0.85 2.89; Ta 0.00 1.70 -2.89; Ta 0.00 1.70 2.89; Ta 1.47 -0.85 -2.89; Ta 1.47 -0.85 2.89; Ta 0.00 -3.40 0.00; Ta -2.95 1.70 0.00; Ta 2.95 1.70 0.00"}, "the highest saddle for travel along [0 0 1], in r²SCAN": {"on a hop in which": "the guest moves 2.89 Å", "form": "The guest lies 1.7 Å from the nearest site, which is one of N.", "guest's nearest atoms' distances, Å": {"N": [2.04, 2.04, 2.04], "Ta": [2.22, 2.22, 2.22, 2.22, 2.22, 2.22]}, "guest's Bader charge, e": -1.29, "guest's Bader volume, Å³": 7.4, "quanta of the guest's vibrations across the path, meV": [94, 94], "relaxation volume, Å³": 7.9, "strain energy of the fixed cell, eV": 0.05, "atoms around the guest (x y z from it, Å)": "N 1.77 1.02 0.00; N 0.00 -2.04 0.00; N -1.77 1.02 0.00; Ta -1.50 -0.87 1.39; Ta -1.50 -0.87 -1.39; Ta 0.00 1.73 1.39; Ta 0.00 1.73 -1.39; Ta 1.50 -0.87 1.39; Ta 1.50 -0.87 -1.39; N 1.48 0.85 -2.85; N 1.48 0.85 2.85; N 0.00 -1.70 -2.85; N 0.00 -1.70 2.85; N -1.48 0.85 -2.85; N -1.48 0.85 2.85; N -2.95 -1.70 0.00; N 2.95 -1.70 0.00; N 0.00 3.41 0.00"}, "the highest saddle for travel in all three dimensions, in r²SCAN": {"on a hop in which": "the guest moves 1.78 Å", "form": "The guest lies 1.06 Å from the nearest site, which is one of N.", "guest's nearest atoms' distances, Å": {"N": [1.67], "Ta": [1.91, 2.04, 2.17]}, "guest's Bader charge, e": -1.04, "guest's Bader volume, Å³": 7.4, "quanta of the guest's vibrations across the path, meV": [68, 89], "relaxation volume, Å³": 9.8, "strain energy of the fixed cell, eV": 0.08, "atoms around the guest (x y z from it, Å)": "N 1.60 0.09 -0.46; Ta -0.66 1.29 1.25; Ta 1.01 -1.40 1.09; Ta -0.56 1.14 -1.75; N -2.16 0.35 -0.34; N -0.52 -2.30 -0.34; Ta 1.01 -1.42 -1.80; Ta -2.02 -1.38 1.12; N 0.96 0.32 2.55; N -0.54 2.85 -0.30; Ta 2.48 1.17 1.12; Ta -1.99 -1.38 -1.76; N -2.02 0.33 2.60; Ta 2.51 1.20 -1.83; N 0.98 0.30 -3.21; N 2.48 -2.30 -0.33; N -0.51 -2.22 2.56"}, "path": {"about": "These hops can be repeated without end, with any steps between forms that differ by under 0.35 Å, which are taken to have no barrier and aren't listed. Energies here are r²SCAN's with the quicker settings, which can be 0.1 eV or more off, over form A, which is the lowest. A form with no energy wasn't fully relaxed in DFT, and its shape may be a learned potential's.", "forms": {"A": {"energy, eV": 0.0, "form": "The guest lies 1.7 Å from the nearest site, which is one of Ta.", "guest's nearest atoms' distances, Å": {"Ta": [1.86, 1.86, 1.86], "N": [2.36, 2.36, 2.36, 2.36, 2.36, 2.36]}}}, "hops": [{"from": "A", "to": "A", "in which": "the guest moves 2.89 Å", "top, eV": 4.23}]}, "notes_on_the_results": {"doubts": ["So high a barrier has many rival paths, and may be too high."]}, "run_times": ["a perfect crystal, relaxed in r²SCAN in VASP, 3 runs (1 to 2 atoms): 60 to 240 s each on 32 vCPUs (AMD EPYC, Intel Xeon).", "a perfect crystal, relaxed in PBEsol in VASP, 2 runs (1 to 2 atoms): 65 to 66 s each on 32 vCPUs (AMD EPYC, Intel Xeon).", "a perfect crystal, relaxed in RPBE in VASP, 2 runs (1 to 2 atoms): 53 to 106 s each on 32 vCPUs (AMD EPYC).", "a perfect crystal, relaxed in r²SCAN+rVV10 in VASP, 2 runs (1 to 2 atoms): 73 to 127 s each on 32 vCPUs (AMD EPYC).", "a reference gas, relaxed in r²SCAN in VASP, with its vibrations, 4 runs (2 to 3 atoms): 197 to 478 s each on 16 vCPUs (AMD EPYC).", "a reference gas, relaxed in PBEsol in VASP, with its vibrations, 4 runs (2 to 3 atoms): 131 to 297 s each on 16 vCPUs (AMD EPYC, Intel Xeon).", "a reference gas, relaxed in RPBE in VASP, with its vibrations, 4 runs (2 to 3 atoms): 90 to 297 s each on 16 vCPUs (AMD EPYC, Intel Xeon).", "a reference gas, relaxed in r²SCAN+rVV10 in VASP, with its vibrations, 4 runs (2 to 3 atoms): 550 to 1,448 s each on 16 vCPUs (AMD EPYC).", "single points in r²SCAN and r²SCAN+rVV10 in VASP, with Bader charges by critic2, and r²SCAN's levels on the fine mesh, 4 runs (128 to 129 atoms): 2,511 to 8,519 s each on 32 vCPUs (AMD EPYC, Intel Xeon).", "a PBEsol single point in VASP, on the coarse mesh, 4 runs (128 to 129 atoms): 565 to 885 s each on 16 vCPUs (AMD EPYC, Intel Xeon).", "a RPBE single point in VASP, on the coarse mesh, 4 runs (128 to 129 atoms): 735 to 992 s each on 16 vCPUs (AMD EPYC, Intel Xeon).", "a search for forms and paths with the learned potential PET-OMat-S 1.0, which only proposes structures (129 atoms): 2,140 s on 8 vCPUs (AMD EPYC).", "a search for forms and paths with the learned potential PET-MAD-S 1.6, which only proposes structures (129 atoms): 1,601 s on 8 vCPUs (AMD EPYC).", "the choice of the next runs, with any further paths from the learned potential PET-OMat-S 1.0, 6 runs: 2 to 3 s each on 4 vCPUs (AMD EPYC, Intel Xeon).", "a r²SCAN single point in VASP, to screen a proposed structure, 33 runs (129 atoms): 480 to 1,382 s each on 16 vCPUs (AMD EPYC, Intel Xeon).", "a r²SCAN relaxation in VASP, with the guest's force constants (129 atoms): 1,763 s on 32 vCPUs (AMD EPYC).", "a r²SCAN search for a saddle in VASP, with the guest's force constants and a descent to its ends, 3 runs (129 atoms): 2,429 to 8,968 s each on 32 vCPUs (AMD EPYC, Intel Xeon).", "a r²SCAN search for a saddle in VASP, from an elastic band, with the guest's force constants and a descent to its ends (129 atoms): 10,746 s on 32 vCPUs (AMD EPYC).", "PBEsol single points in VASP, with and without spin, 2 runs (129 atoms): 1,464 to 1,635 s each on 16 vCPUs (AMD EPYC)."]}